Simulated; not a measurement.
{"formula": "Mg6ZnCrO8", "space_group": "P4/mmm", "property": "Bader charges", "method": {"name": "r²SCAN+U (U = 1 eV on Cr), with Bader's analysis of the density", "program": "our DFT code", "known_error": "In our tests on over 100 crystals, our DFT code's and VASP's mean charges of an element differed by 0.01 e in the median, and by about 0.3 e at most, in perchlorates, where our DFT code's match a calculation with all the electrons."}, "notes": ["Sites are numbered by element in the order of the structure's list, and are given only where an element's atoms differ by 0.05 e or more.", "A Bader charge is not an oxidation state: in a salt it's usually smaller, and in an alloy it also counts how the atoms share the space.", "Our own script averages the atoms' charges, and gives any maximum of the density on a bond between two like atoms of a non-metal or metalloid to those atoms.", "Electrons between the atoms, as in an electride, count as an atom's unless the density has a maximum there.", "The remaining notes are on the crystal's structure and ground state.", "r²SCAN+U can choose the wrong magnetic order, or give one to a crystal that really has none."], "caution": "The crystal's structure or ground state is in some doubt; see the notes after the results.", "values": {"mean_charges_e": {"Mg": 1.75, "Zn": 1.29, "Cr": 1.42, "O": -1.65}, "charges_of_unlike_sites_e": {"O1": -1.5, "O2": -1.74, "O3": -1.67, "O4": -1.68}, "mean_basin_volumes_Å3": {"Mg": 4.5, "Zn": 8.5, "Cr": 9.0, "O": 13.5}}, "structure": {"cell": {"a": 4.263, "c": 8.395}, "sites": [["Mg", "1a", 0, 0, 0], ["Mg", "1c", 0.5, 0.5, 0], ["Mg", "4i", 0, 0.5, 0.2505], ["Zn", "1b", 0, 0, 0.5], ["Cr", "1d", 0.5, 0.5, 0.5], ["O", "2e", 0, 0.5, 0.5], ["O", "2f", 0, 0.5, 0], ["O", "2g", 0, 0, 0.247], ["O", "2h", 0.5, 0.5, 0.248]], "relaxed_in": "r²SCAN+U (U = 1 eV on Cr)", "starting_structure": "a calculated one from the Materials Project"}, "ground_state": {"method": "r²SCAN+U", "program": "our DFT code", "energy_above_hull_meV_per_atom": 111, "magnetic_order": "ferromagnetic", "kind_of_order_is_decided_in_this_method": false}, "notes_on_the_results": {"notes": ["The remaining notes are on the crystal's structure and ground state.", "The magnetic order is undecided, since the lowest states are too close to rank with confidence.", "The Cr ions lie on a symmetry axis and, by a rough count from the net moment, may have their d level partly filled, and no run started from a Jahn–Teller distortion that alternates from ion to ion. So r²SCAN+U could have missed a gap that needs such a distortion, or an order of the orbitals or charges.", "The ground state's Fermi level lies about 1.6 eV above a gap of about 0.6 eV, with 1 electron between them for every 16 atoms.", "The crystal comes out as a metal with its U, which suits insulators: a U favours moments, and an order of charges or orbitals that would open a gap can be missed."]}, "run_times": {"this_property": ["Our DFT code, r²SCAN+U single point with Bader charges (16 atoms, 1,352 k-points, spin-polarised): 29 s on 16 vCPUs (AMD EPYC)."]}}